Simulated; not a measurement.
{"formula": "Sr2TiPt4Ge3", "space_group": "P-4m2", "property": "orbital make-up of the electronic states", "method": {"name": "r²SCAN, with Löwdin's projections of the states", "program": "our DFT code", "known_error": "In our tests on 61 crystals, our DFT code and VASP agreed within 0.05 eV on a centre and 1 point on a share nine times in ten, but another choice of orbitals often changes a share by 10 to 60% of itself, and typically moves a centre by 0.1 eV, or by 0.3 for an early metal's d and 0.7 for a metal's p."}, "notes": ["Our DFT code projects the states on free atoms' orbitals, made orthogonal by Löwdin's method, and our own script averages over energy, so counts and shares are approximate.", "A shell's centre is the mean energy of the middle 80% of its filled states, over all its element's atoms, and its marks are the means around their 10% and 90% points. Its count includes its share of the bonds, so a formally empty shell has one too.", "Energies are from the Fermi level, and states are counted down to −12 eV, or −17 for Ti 3d, Ge 4s and Ge 4p. A shell may have gaps between its marks, so its centre is a mean and needn't be a level. Weight in a distant band can pull a mark far out, and the centre too.", "Densities of states are of both spins, and are converged to about 5%, except beside narrow peaks and in dips. Those at the Fermi level are averaged over about 0.1 eV, so beside a steep edge they take in its tail.", "The rest of the states lies in shells that aren't named, such as most elements' outer s, or in no orbital, as between the atoms. Most metals' empty p shells aren't projected on, so their neighbours' counts and shares take in part of that weight.", "The empty d shell of Sr is projected on for the shares, and not for the counts.", "The d shell of Sr is wide enough to take in part of the neighbours' states, so its weight at the Fermi level can be too high.", "These states are calculated without spin–orbit coupling, which would split Pt 5d.", "The remaining notes are on the crystal's structure and ground state.", "r²SCAN can give a metal moments that are too large, or that the real one lacks, and can choose the wrong order."], "caution": "The crystal's structure or ground state is in some doubt; see the notes after the results.", "values": {"filled_shells": {"Ti 3d": {"electrons_per_atom": 2.8, "centre_eV": -2.01, "lower_mark_eV": -4.7, "upper_mark_eV": -0.2}, "Pt 5d": {"electrons_per_atom": 9.1, "centre_eV": -3.79, "lower_mark_eV": -5.3, "upper_mark_eV": -2.0}, "Ge 4s": {"electrons_per_atom": 1.5, "centre_eV": -9.14, "lower_mark_eV": -10.5, "upper_mark_eV": -2.7}, "Ge 4p": {"electrons_per_atom": 3.1, "centre_eV": -3.61, "lower_mark_eV": -6.0, "upper_mark_eV": -0.5}}, "states_at_the_fermi_level_per_eV_per_atom": 0.46, "mean_states_per_eV_per_atom_in_ranges_from_the_fermi_level": {"−1.5 to 0 eV": 0.53, "−0.3 to 0 eV": 0.7, "0 to 0.3 eV": 0.45, "0 to 1.5 eV": 0.49}, "shares_at_the_fermi_level_percent": {"Ge 4p": 26, "Pt 5d": 23, "Ti 3d": 21, "Sr 4d": 15, "Ge 4s": 2, "the rest": 12}, "states_at_the_fermi_level_per_eV_per_atom_of_its_element": {"Sr 4d": 0.35, "Ti 3d": 0.98, "Pt 5d": 0.26, "Ge 4s": 0.036, "Ge 4p": 0.4}}, "structure": {"cell": {"a": 4.352, "c": 10.422}, "sites": [["Sr", "2g", 0, 0.5, 0.2551], ["Ti", "1a", 0, 0, 0], ["Pt", "1c", 0.5, 0.5, 0.5], ["Pt", "1d", 0, 0, 0.5], ["Pt", "2g", 0, 0.5, 0.8666], ["Ge", "1b", 0.5, 0.5, 0], ["Ge", "2g", 0, 0.5, 0.6272]], "relaxed_in": "r²SCAN", "starting_structure": "a calculated one from the Alexandria database"}, "ground_state": {"method": "r²SCAN", "program": "our DFT code", "energy_above_hull_meV_per_atom": 90, "magnetic_order": "antiferromagnetic", "kind_of_order_is_decided_in_this_method": false}, "notes_on_the_results": {"notes": ["Within 1.5 eV of the Fermi level the density of states, per eV and atom and averaged over about 0.1 eV, is highest (0.84) at −0.30 eV. It stays above half of that from −0.83 to +0.78 eV. Within 1.5 eV of the Fermi level it is lowest (0.30) at −1.45 eV.", "The remaining notes are on the crystal's structure and ground state.", "The magnetic order is undecided, since the lowest states are too close to rank with confidence."]}, "run_times": {"this_property": ["Our DFT code, r²SCAN single point with density of states, 2 runs (20 atoms, 192 k-points, 900-point k-mesh for the density of states, spin-polarised): 3.9 to 4.0 min each on 16 vCPUs (Intel Xeon).", "Of these, the runs added for the analysis of the shells (methods run: r²SCAN) used 63 vCPU-minutes.", "Of these, the runs added for the analysis of the Fermi level (methods run: r²SCAN) used 65 vCPU-minutes.", "A calculation may also rest on runs that weren't added for it."]}}